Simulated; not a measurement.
{"title": "The residual resistivity of Co (hcp) with Si on sites of Co, 6.2 for each 100 of all its sites", "composition, at.%": {"Co": 93.8, "Si": 6.2}, "the perfect crystal": "Co (hcp), P6_3/mmc (194)", "series": ["The residual resistivity of Co (hcp) with Si on sites of Co", "The residual resistivity of Co (hcp) with defects, about 6 for each 100 of all the crystal's sites", "The residual resistivity of metals with Si on sites of the host, about 6 for each 100 of all the crystal's sites"], "method": "The Kubo–Greenwood formula, summed by our own script on the levels and velocities of plane-wave PAW DFT in VASP 6.6.1, in PBEsol, r²SCAN and LDA, all on structures that PBEsol relaxed at 400 eV on 2×2×2 k-points. Each method has one self-consistent run on each cell, on 8 other inequivalent k-points, at 400 eV, with a Gaussian smearing of 0.1 eV and the PBE PAW datasets Si and Co. The moments are collinear and began parallel, but were free to turn over, and no other magnetic order was tried. Each spin's resistivity is fitted alone, and the two are combined in parallel, as if no spin flipped. PBEsol comes first, since r²SCAN tends to overestimate metals' moments. A periodic cell conducts perfectly by itself, so each one's conductivity, as a mean over directions, was summed with an added scattering rate η of 0.1 to 0.5 eV (a Lorentzian's half width), and fitted to 1/(ρ + aη) + cη. The result is the cells' mean ρ, and the extrapolation is our own. The atoms are at rest, so it leaves out phonons, as well as grain boundaries, surfaces, spin–orbit coupling and localisation beyond the cell.", "structures found by": "Three supercells of different shapes each had 192 Co sites. In each, 12 random Co atoms were replaced by Si. Each cell was shaken and relaxed on the learned potential PET-MAD, and PBEsol then relaxed its atoms and its cell. The disorder is frozen in, and wasn't annealed. We didn't calculate whether the crystal would hold so much, or would hold it in this form, so a real film may instead have other defects, clusters or a second phase.", "our tests": "We compared about 680 of our results with about 3 defects for each 100 sites, in PBEsol, with the dilute limit by another method and program, which they needn't match exactly. In hosts with ample carriers, about 530 defects with no spin gave a median of 0.99 times that limit, with four fifths between 0.78 and 1.22 times, and all between 0.3 and 2.5. Another 70 weak scatterers, whose limit is under 5 µΩ·cm, gave 0.8 to 2.3 times, and 34 that were run with spin 0.2 to 1.9. In semimetals and other hosts with few carriers, 46 gave 0.1 to 3.3 times. That leaves out the cases that we call unresolved and ten whose guests lay in another place, and no larger amount was compared. The functionals share these errors, so their spread is no bound on them.", "lab check": "This method narrowly passed its lab check on crystals. r²SCAN (or PBEsol, for three with moments) was off by a factor of 1.32 on average, where our limit for passing is 1.35, against the measured residual resistivities of 21 crystals with 2 to 26% of vacancies or solutes. It gave 0.6 to 1.3 times the measured value, but 3.5 times for one nitride whose perfect crystal is unstable. It put in the right order all ten pairs that differ only in amount, and whose measured values differ by over 20%. None had interstitials or exchanged atoms, and none was of NiAl, TiN, Ru, Mo, Rh or Ir.", "doubts": ["Its moments began parallel, and its electrons' spins never flip. Unaligned moments or spin–orbit coupling could raise the value. r²SCAN tends to overestimate metals' moments.", "Some of these results are doubtful; see the notes after them."], "results": {"PBEsol": {"the residual resistivity, in µΩ·cm": 23.7, "the same from each cell alone, µΩ·cm": [24.8, 24.7, 21.5], "the same from η of 0.2 to 0.6 eV, µΩ·cm": 26.8, "the same for each spin alone, along the starting moments and against them, as a mean over the cells with spin, µΩ·cm": [29, 130], "the same for the perfect crystal, which should give zero, µΩ·cm": 0.3, "the perfect crystal's for each spin alone, µΩ·cm": [0.3, 2.9], "states at the Fermi level, per eV and atom": 0.87, "the perfect crystal's states there": 0.84, "mean and largest size of an atom's moment, μB": [1.36, 1.58], "each cell's net moment and the sum of its atoms' moments' sizes, μB": [[259.5, 261.0], [258.8, 260.4], [258.6, 260.3]]}, "r²SCAN": {"the residual resistivity, in µΩ·cm": 30.0, "the same from each cell alone, µΩ·cm": [30.9, 32.7, 26.4], "the same from η of 0.2 to 0.6 eV, µΩ·cm": 31.6, "the same for each spin alone, along the starting moments and against them, as a mean over the cells with spin, µΩ·cm": [36, 180], "the same for the perfect crystal, which should give zero, µΩ·cm": 0.0, "the perfect crystal's for each spin alone, µΩ·cm": [0.0, 4.2], "states at the Fermi level, per eV and atom": 0.76, "the perfect crystal's states there": 0.76, "mean and largest size of an atom's moment, μB": [1.6, 1.8], "each cell's net moment and the sum of its atoms' moments' sizes, μB": [[306.4, 307.9], [305.6, 307.2], [306.4, 307.8]]}, "LDA": {"the residual resistivity, in µΩ·cm": 23.2, "the same from each cell alone, µΩ·cm": [23.0, 24.6, 22.0], "the same from η of 0.2 to 0.6 eV, µΩ·cm": 28.4, "the same for each spin alone, along the starting moments and against them, as a mean over the cells with spin, µΩ·cm": [28, 130], "the same for the perfect crystal, which should give zero, µΩ·cm": 0.6, "the perfect crystal's for each spin alone, µΩ·cm": [0.9, 2.5], "states at the Fermi level, per eV and atom": 0.9, "the perfect crystal's states there": 0.87, "mean and largest size of an atom's moment, μB": [1.29, 1.52], "each cell's net moment and the sum of its atoms' moments' sizes, μB": [[246.4, 247.7], [245.5, 246.9], [245.6, 247.0]]}}, "the methods' range, as % of their mean": 27, "the resistivity over the number of defects for each 100 of all the sites, µΩ·cm": {"PBEsol": 3.8, "r²SCAN": 4.8, "LDA": 3.7}, "each element's rough share of the states at the Fermi level within the atoms' spheres, in PBEsol, %": {"Co": 100, "Si": 0}, "the relaxed cells, in PBEsol": {"density, g/cm³": 9.2, "the perfect crystal's density, g/cm³": 9.5, "swelling over the perfect crystal with as many sites, % by volume (unsure by 0.5 points or more)": -0.1, "the largest principal strain of any cell against the perfect crystal, at equal volumes, % (unsure by up to 2 points)": 0.4, "rms move of the atoms from their sites, Å": 0.03, "shortest and typical distance from an atom of the first element to the nearest of the second, Å": {"Si–Si": [2.54, 3.18], "Si–Co": [2.35, 2.4], "Co–Co": [2.37, 2.42]}}, "the first cell": {"vectors, Å": [[11.043, 2.117, 3.973], [4.901, -0.03, -11.885], [-2.464, 12.708, 0.026]], "atoms, Å": [["Si", 6.14, 3.49, -10.89], ["Si", 4.96, 5.59, -6.91], ["Si", 4.89, 7.13, -4.84], ["Si", 2.45, 9.85, -6.9], ["Si", 6.13, 0.69, -4.95], ["Si", 7.35, 9.81, -3.03], ["Si", 7.25, 11.37, -0.88], ["Si", 2.47, 2.84, -4.98], ["Si", 12.15, 7.04, -4.93], ["Si", 9.91, 11.3, -0.96], ["Si", 8.56, 13.37, -4.88], ["Si", 3.71, 4.88, -9.0], ["Co", 4.91, 1.37, -10.9], ["Co", 6.12, 0.67, -8.91], ["Co", 1.23, 3.53, -2.97], ["Co", 2.45, 2.82, -1.0], ["Co", 7.36, 2.78, -8.89], ["Co", 4.9, 5.62, -10.93], ["Co", 6.13, 4.9, -8.9], ["Co", 3.68, 7.72, -10.88], ["Co", 4.89, 7.0, -8.89], ["Co", 3.71, 3.53, -6.96], ["Co", 4.91, 2.81, -4.95], ["Co", 3.68, 3.53, -2.96], ["Co", 4.9, 2.83, -0.99], ["Co", 3.69, 3.53, 1.0], ["Co", 9.81, 2.79, -8.9], ["Co", 2.47, 5.61, -6.97], ["Co", 3.7, 4.97, -4.95], ["Co", 2.45, 5.64, -2.96], ["Co", 3.68, 4.94, -0.98], ["Co", 2.46, 5.64, 1.0], ["Co", 8.58, 4.91, -8.9], ["Co", 1.22, 7.76, -2.95], ["Co", 2.44, 7.05, -0.97], ["Co", 6.12, 7.73, -10.87], ["Co", 7.35, 7.03, -8.89], ["Co", 0.0, 9.88, -2.92], ["Co", 1.22, 9.18, -0.96], ["Co", 4.89, 9.84, -10.86], ["Co", 6.11, 9.13, -8.88], ["Co", 3.66, 11.97, -10.87], ["Co", 4.9, 11.26, -8.89], ["Co", 6.14, 3.49, -6.92], ["Co", 7.34, 2.82, -4.94], ["Co", 6.13, 3.53, -2.96], ["Co", 7.36, 2.82, -0.98], ["Co", 6.12, 3.53, 1.0], ["Co", 12.26, 2.79, -8.9], ["Co", 6.13, 4.95, -4.92], ["Co", 4.91, 5.65, -2.93], ["Co", 6.13, 4.94, -0.97], ["Co", 4.9, 5.65, 1.0], ["Co", 11.03, 4.91, -8.9], ["Co", 3.69, 7.7, -6.9], ["Co", 3.65, 7.77, -2.91], ["Co", 4.91, 7.07, -0.97], ["Co", 3.66, 7.75, 1.02], ["Co", 9.8, 7.03, -8.89], ["Co", 3.66, 9.18, -4.92], ["Co", 2.45, 9.89, -2.95], ["Co", 3.66, 9.17, -0.96], ["Co", 2.44, 9.88, 1.02], ["Co", 8.57, 9.15, -8.89], ["Co", 1.21, 11.99, -6.91], ["Co", 2.43, 11.3, -4.92], ["Co", 1.22, 12.0, -2.94], ["Co", 2.44, 11.29, -0.96], ["Co", 1.21, 12.01, 1.02], ["Co", 7.35, 11.26, -8.88], ["Co", 2.45, 1.41, -2.97], ["Co", 3.67, 0.71, -0.99], ["Co", 7.35, 1.37, -10.89], ["Co", 6.12, 13.39, -8.88], ["Co", 8.59, 3.5, -6.92], ["Co", 9.82, 2.81, -4.94], ["Co", 8.59, 3.51, -2.96], ["Co", 9.82, 2.81, -0.98], ["Co", 8.59, 3.53, 1.0], ["Co", 9.82, 2.82, 2.98], ["Co", 7.38, 5.62, -6.92], ["Co", 8.58, 4.9, -4.94], ["Co", 7.36, 5.63, -2.95], ["Co", 8.59, 4.94, -0.97], ["Co", 7.36, 5.65, 1.0], ["Co", 8.58, 4.93, 2.98], ["Co", 6.12, 7.72, -6.9], ["Co", 7.37, 7.04, -4.93], ["Co", 6.14, 7.75, -2.92], ["Co", 7.37, 7.08, -0.97], ["Co", 6.13, 7.77, 1.01], ["Co", 7.36, 7.06, 2.97], ["Co", 4.9, 9.86, -6.92], ["Co", 6.11, 9.19, -4.95], ["Co", 4.88, 9.87, -2.94], ["Co", 6.13, 9.21, -0.97], ["Co", 4.89, 9.88, 1.01], ["Co", 11.03, 9.15, -8.89], ["Co", 3.67, 11.97, -6.92], ["Co", 4.91, 11.28, -4.92], ["Co", 3.66, 12.0, -2.93], ["Co", 4.85, 11.29, -0.95], ["Co", 3.66, 12.0, 1.02], ["Co", 9.79, 11.27, -8.88], ["Co", 4.91, 1.39, -6.95], ["Co", 4.91, 1.41, -2.95], ["Co", 3.66, 13.41, -0.96], ["Co", 4.91, 1.41, 0.99], ["Co", 8.57, 13.39, -8.88], ["Co", 11.04, 3.51, -6.92], ["Co", 12.27, 2.81, -4.94], ["Co", 11.04, 3.51, -2.95], ["Co", 12.27, 2.81, -0.98], ["Co", 11.03, 3.52, 1.0], ["Co", 1.23, 0.7, -1.0], ["Co", 9.79, 5.62, -6.92], ["Co", 11.02, 4.92, -4.94], ["Co", 9.81, 5.64, -2.95], ["Co", 11.03, 4.93, -0.98], ["Co", 9.81, 5.65, 1.0], ["Co", 0.0, 2.83, -1.01], ["Co", 8.58, 7.74, -6.92], ["Co", 9.77, 7.03, -4.93], ["Co", 8.59, 7.74, -2.95], ["Co", 9.8, 7.08, -0.97], ["Co", 8.58, 7.79, 0.99], ["Co", 9.8, 7.07, 2.97], ["Co", 7.33, 9.85, -6.9], ["Co", 8.59, 9.15, -4.96], ["Co", 8.56, 9.27, -1.0], ["Co", 7.35, 9.89, 1.04], ["Co", 8.58, 9.17, 3.0], ["Co", 6.13, 11.97, -6.91], ["Co", 7.35, 11.28, -4.93], ["Co", 6.12, 11.96, -2.93], ["Co", 6.1, 12.01, 1.07], ["Co", 7.35, 11.3, 3.0], ["Co", 7.35, 1.38, -6.94], ["Co", 6.12, 13.38, -4.91], ["Co", 7.37, 1.39, -2.95], ["Co", 6.1, 13.44, -0.95], ["Co", 7.35, 1.41, 1.0], ["Co", 6.12, 13.42, 3.02], ["Co", 13.49, 3.49, -6.92], ["Co", 3.67, 0.69, -8.92], ["Co", 13.5, 3.51, -2.98], ["Co", 3.68, 0.7, -4.96], ["Co", 12.27, 5.62, -6.94], ["Co", 13.48, 4.94, -4.94], ["Co", 12.26, 5.62, -2.96], ["Co", 11.02, 7.74, -6.94], ["Co", 11.06, 7.76, -2.93], ["Co", 1.23, 4.94, -4.96], ["Co", 11.04, 7.76, 1.01], ["Co", 1.22, 4.94, -1.01], ["Co", 9.81, 9.86, -6.91], ["Co", 11.02, 9.17, -4.94], ["Co", 9.85, 9.85, -2.97], ["Co", 11.06, 9.16, -0.96], ["Co", 9.81, 9.88, 1.02], ["Co", -0.01, 7.06, -0.99], ["Co", 8.57, 11.97, -6.92], ["Co", 9.81, 11.27, -4.91], ["Co", 8.56, 11.9, -2.85], ["Co", 8.59, 11.99, 1.03], ["Co", -1.24, 9.17, -0.97], ["Co", 9.81, 1.39, -6.93], ["Co", 7.35, 14.09, -2.92], ["Co", 8.58, 13.4, -0.94], ["Co", 7.35, 14.12, 1.03], ["Co", 8.58, 13.41, 3.0], ["Co", 14.71, 5.6, -6.96], ["Co", 4.92, 2.78, -8.91], ["Co", 13.47, 7.72, -6.92], ["Co", 12.26, 9.86, -6.91], ["Co", 2.44, 7.01, -8.91], ["Co", 12.27, 9.85, -2.95], ["Co", 2.43, 7.03, -4.94], ["Co", 11.03, 11.97, -6.9], ["Co", 12.27, 11.26, -4.94], ["Co", 11.05, 11.99, -2.95], ["Co", 1.25, 9.17, -4.92], ["Co", 9.79, 14.09, -6.9], ["Co", 11.02, 13.39, -4.92], ["Co", 9.79, 14.08, -2.92], ["Co", 0.0, 11.31, -4.92], ["Co", 9.8, 14.12, 1.03], ["Co", -0.01, 11.29, -0.97], ["Co", 13.49, 11.97, -6.9], ["Co", 3.66, 9.12, -8.9], ["Co", 12.27, 14.1, -6.89], ["Co", 2.43, 11.27, -8.9]]}, "notes_on_the_results": {"doubts": ["In LDA a higher range of η moves the value by over 20%."]}, "run_times": ["relaxations with the learned potential PET-MAD, and not DFT, 4 runs (192 atoms): 21 to 40 s each on 4 vCPUs (AMD EPYC, Intel Xeon).", "PBEsol test for moments, in VASP, 4 runs (192 atoms): 2,437 to 3,325 s each on 32 vCPUs (AMD EPYC).", "PBEsol relaxation, in VASP, 8 runs (192 atoms): 990 to 7,144 s each on 32 vCPUs (AMD EPYC).", "r²SCAN single point with optical matrix elements, in VASP, 6 runs (192 atoms): 6,486 to 11,644 s each on 32 vCPUs (AMD EPYC, Intel Xeon).", "PBEsol single point with optical matrix elements, in VASP, 6 runs (192 atoms): 3,436 to 11,431 s each on 32 vCPUs (AMD EPYC, Intel Xeon).", "LDA single point with optical matrix elements, in VASP, 6 runs (192 atoms): 6,407 to 14,028 s each on 32 vCPUs (AMD EPYC)."]}